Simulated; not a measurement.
{"formula": "Li6NBrCl2", "space_group": "C2/m", "property": "refractive index and optical absorption", "method": {"name": "r²SCAN by independent particles, moved to HSE06's gap, without excitons, local fields, phonons or spin–orbit coupling", "program": "dft", "known_error": "In our tests on 54 crystals with direct gaps over 1.2 eV, it missed the refractive index measured below the gap by 3% on average, while Abbe numbers were about a quarter too high, and absorption near the edge was often only half the measured."}, "notes": ["The onsets share the error of HSE06's gap. In our tests on 150 semiconductors to which it gave 1 to 4 eV, HSE06 missed the measured gap by 0.3 eV on average, and was up to about 1 eV too narrow in ionic ones.", "The remaining notes are on the crystal's structure and ground state.", "The gap in r²SCAN is typically 20 to 30% too narrow, by our tests."], "values": {"refractive_index_at_long_wavelengths": 1.75, "electronic_permittivity": 3.07, "refractive_index_at_589_nm": 1.8, "refractive_index_at_589_nm_by_polarisation": {"at 20° from c": 1.77, "along b": 1.81, "at 14° from a": 1.81}, "birefringence_at_long_wavelengths": 0.035, "birefringence_at_589_nm": 0.04, "abbe_number": 21, "onset_of_direct_absorption_at_1_per_μm_eV": 3.76, "onset_above_band_gap_eV": 0.13, "onset_of_direct_absorption_at_10_per_μm_eV": 4.34, "direct_absorption_at_589_nm_per_μm": 0, "efficiency_of_an_ideal_solar_cell_0.5_μm_thick_by_direct_absorption_percent": 0.4}, "structure": {"cell": {"a": 8.037, "b": 7.915, "c": 6.495, "beta": 124.2}, "sites": [["Li", "4i", 0.1292, 0, 0.8271], ["Li", "8j", 0.16, 0.1765, 0.2269], ["N", "2a", 0, 0, 0], ["Br", "2b", 0, 0.5, 0], ["Cl", "4h", 0, 0.2251, 0.5]], "relaxed_in": "r²SCAN", "starting_structure": "a calculated one, made by putting other elements into a structure from the Materials Project or the Crystallography Open Database and relaxing it with the learned potential PET-OMat"}, "ground_state": {"method": "r²SCAN", "program": "dft", "energy_above_hull_meV_per_atom": 29, "magnetic_order": "none"}, "notes_on_the_results": {"notes": ["Every transition is moved up by 0.62 eV, which makes the least direct gap 3.66 eV, as in HSE06. The band gap in HSE06 is 3.64 eV, and without phonons nothing is absorbed between the two.", "The transition across r²SCAN's least direct gap, at Γ, is weak: its Kane energy 2|p|²/m is 0.94 eV, as a mean over polarisations. The first transition at that point whose mean Kane energy is 1 eV or more lies 0.14 eV higher.", "Some polarisation reaches 1 per μm at 3.68 eV, and at 3.87 eV all of them do, a spread of 0.19 eV. The first polarisation lies along a and the last perpendicular to the ab plane, 89° apart.", "Up to 11 eV, the mean ε₂, smoothed by 0.1 eV, has peaks of 2.3 at 5.6 eV, 3.3 at 9.3 eV and 3.8 at 10.5 eV."]}, "run_times": {"this_property": ["HSE06 single point with band energies (10 atoms, 32 k-points, bands at 5 k-points): 9 s on 16 vCPUs (Intel Xeon).", "r²SCAN single point with independent-particle optics (10 atoms, 100 k-points, 57 bands, k·p interpolation between the k-points): 30 s on 4 vCPUs (Intel Xeon).", "r²SCAN single point with independent-particle optics (10 atoms, 100 k-points, 1 k-point for the optics, 18 empty bands): 11 s on 4 vCPUs (Intel Xeon).", "Together these used 5.1 vCPU-minutes."]}}